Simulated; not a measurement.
{"formula": "Sr2Ca2Bi2O", "space_group": "I4/mmm", "property": "band gap under pressure", "method": {"name": "r²SCAN+rVV10, from cells of slightly less and more volume with the shape and atoms relaxed, at 0 K", "program": "dft", "known_error": "In our tests of r²SCAN on nine mostly stiff crystals without moments, the gap's dE/d ln V was on average 1.0 eV from the measured one and its dE/dP 7 meV per GPa, though a soft crystal's error per GPa can be many times that."}, "notes": ["The slopes leave out spin–orbit coupling, which can change them.", "The remaining notes are on the crystal's structure and ground state.", "Without spin–orbit coupling, the gap in r²SCAN+rVV10 of a compound of Pb, Bi or Po can be far wider than the real one, as it is in PbTe and Bi₂Te₃.", "With spin–orbit coupling a gap in r²SCAN+rVV10 is usually too narrow, so it needn't be nearer the real one than the gap without."], "values": {"gap_slope_with_pressure_meV_per_GPa": -35.8, "gap_slope_with_log_volume_eV": 1.69, "least_direct_gap_slope_with_log_volume_eV": 1.73, "hydrostatic_bulk_modulus_GPa": 47.1}, "structure": {"cell": {"a": 4.817, "c": 17.079}, "sites": [["Sr", "4e", 0, 0, 0.1641], ["Ca", "4c", 0, 0.5, 0], ["Bi", "4e", 0, 0, 0.3653], ["O", "2a", 0, 0, 0]], "relaxed_in": "r²SCAN+rVV10", "starting_structure": "a calculated one, made by putting other elements into a structure from the Materials Project or the Crystallography Open Database and relaxing it with the learned potential PET-OMat"}, "ground_state": {"method": "r²SCAN+rVV10", "program": "dft", "energy_above_hull_meV_per_atom": 0, "band_gap_eV": 1.1, "band_gap_with_spin_orbit_eV": 0.58, "magnetic_order": "none"}, "notes_on_the_results": {"notes": ["With 2% less and more volume (steps of 0.02 in ln V), and the shape and atoms relaxed, the pressure changes by +0.99 and −0.90 GPa, which is a bulk modulus of 47.1 GPa. Each 1% of volume changes a by 0.31% and c by 0.39%.", "The r²SCAN+rVV10 gap changes by −34 meV when squeezed and by +33 meV when stretched, so dE/d ln V is 1.69 eV and dE/dP is −35.8 meV per GPa.", "The least direct gap changes by −36 meV when squeezed and by +33 meV when stretched, so its dE/d ln V is 1.73 eV and its dE/dP is −36.7 meV per GPa."]}, "run_times": {"this_property": ["r²SCAN+rVV10 relaxation in a fixed cell, 5 runs (7 atoms, 243 k-points): from 7 s (2 steps) to 9 s (3 steps) on 16 vCPUs (AMD EPYC), summing to 41 s.", "r²SCAN+rVV10 single point with band energies, 3 runs (7 atoms, 75 k-points, bands at 27 k-points): 9 s each on 4 vCPUs (AMD EPYC), summing to 27 s.", "Together these used 13 vCPU-minutes."]}}